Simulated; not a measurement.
{"formula": "CuZn2InSe4", "space_group": "I-42m", "property": "Seebeck coefficient against doping and temperature", "of": {"carriers": "electrons"}, "method": {"name": "Boltzmann equation at a constant relaxation time, on r²SCAN's bands with spin–orbit coupling", "program": "The DFT code and BoltzTraP2 26.3.1", "known_error": "In our tests on 18 doped crystals with gaps under 1 eV in r²SCAN, it missed 76 measured coefficients by 24 μV/K in the median, and nine in ten by under 100."}, "notes": ["BoltzTraP2 interpolated the bands from 131 k-points that symmetry leaves distinct, and misses further points near the edges by about 1 meV.", "Each mass is that of one parabolic band with as many electrons and the same conductivity or Seebeck coefficient. Those are of the electrons alone, and count the undoped crystal's own among them.", "The values without an axis are for grains of all orientations side by side.", "While one sign of carrier conducts, the coefficient depends on how the relaxation time changes with energy, and not on its length. The second set of values has scattering in proportion to the density of states, which in doped crystals missed measurements by more, nearly always falling short, and sometimes had the wrong sign.", "The highest power factor is sought among the dopings of 10¹⁷ to 10²¹ per cm³ that give the coefficient the carriers' own sign, and leave the Fermi level within 0.5 eV of the gap.", "Doping only moves the Fermi level in the static crystal's bands, which is crude at 10²¹ per cm³. Phonon drag and polarons are left out, and whether the crystal can be so doped or so heated isn't calculated.", "The remaining notes are on the crystal's structure and ground state.", "r²SCAN puts Cu's and Ag's filled d levels too high, so such a compound's gap is typically 0.6 to 1.1 eV too narrow, and can close."], "caution": "Some of these results are doubtful; see the notes after them.", "structure": {"cell": {"a": 5.735, "c": 11.497}, "sites": [["Cu", "2a", 0, 0, 0], ["Zn", "4d", 0, 0.5, 0.25], ["In", "2b", 0, 0, 0.5], ["Se", "8i", 0.2356, 0.2356, 0.1284]], "relaxed_in": "r²SCAN", "starting_structure": "a calculated one from the Materials Project"}, "values": {"net_doping_per_cm3": [1e+18, 1e+19, 1e+20, 1e+21], "seebeck_coefficient_microvolt_per_K": {"300 K": [-193, -64, null, null], "600 K": [-285, -121, null, null], "900 K": [-304, -168, null, null]}, "seebeck_coefficient_with_scattering_by_density_of_states_microvolt_per_K": {"300 K": [-140, -27, null, null], "600 K": [-221, -64, null, null], "900 K": [-257, -99, null, null]}, "seebeck_coefficient_by_axis_microvolt_per_K": {"a": {"300 K": [-193, -64, null, null], "600 K": [-285, -121, null, null], "900 K": [-304, -168, null, null]}, "c": {"300 K": [-194, -64, null, null], "600 K": [-285, -122, null, null], "900 K": [-305, -168, null, null]}}, "conductivity_over_relaxation_time_1e18_per_ohm_m_s": {"300 K": [0.28, 2.3, null, null], "600 K": [0.24, 2.1, null, null], "900 K": [0.27, 1.9, null, null]}, "conductivity_over_relaxation_time_by_axis_1e18_per_ohm_m_s": {"a": {"300 K": [0.29, 2.3, null, null], "600 K": [0.25, 2.2, null, null], "900 K": [0.28, 2.0, null, null]}, "c": {"300 K": [0.25, 2.1, null, null], "600 K": [0.22, 1.9, null, null], "900 K": [0.25, 1.8, null, null]}}, "undoped_seebeck_coefficient_microvolt_per_K": {"600 K": -431, "900 K": -281}, "undoped_seebeck_coefficient_with_scattering_by_density_of_states_microvolt_per_K": {"600 K": -518, "900 K": -324}, "undoped_seebeck_coefficient_by_axis_microvolt_per_K": {"a": {"600 K": -428, "900 K": -280}, "c": {"600 K": -436, "900 K": -283}}, "undoped_conductivity_over_relaxation_time_1e18_per_ohm_m_s": {"600 K": 0.008, "900 K": 0.13}, "undoped_conductivity_over_relaxation_time_by_axis_1e18_per_ohm_m_s": {"a": {"600 K": 0.0084, "900 K": 0.14}, "c": {"600 K": 0.0073, "900 K": 0.12}}, "undoped_carriers_of_each_sign_per_cm3": {"600 K": 2.9e+16, "900 K": 5.4e+17}, "fermi_level_above_the_conduction_band_bottom_eV": {"300 K": [0.02, 0.16, null, null], "600 K": [-0.03, 0.14, null, null], "900 K": [-0.09, 0.11, null, null]}, "conductivity_mass_in_electron_masses": {"300 K": [0.1, 0.12, null, null], "600 K": [0.12, 0.13, null, null], "900 K": [0.13, 0.15, null, null]}, "seebeck_mass_in_electron_masses": {"300 K": [0.091, 0.1, null, null], "600 K": [0.097, 0.11, null, null], "900 K": [0.11, 0.11, null, null]}, "highest_power_factor_over_relaxation_time_1e10_W_per_m_K2_s": {"300 K": 1.1, "600 K": 3.1, "900 K": 5.7}, "doping_at_that_power_factor_per_cm3": {"300 K": 2e+18, "600 K": 8e+18, "900 K": 2e+19}, "seebeck_coefficient_at_that_power_factor_microvolt_per_K": {"300 K": -138, "600 K": -134, "900 K": -131}, "gap_of_these_bands_eV": 0.65}, "ground_state": {"method": "r²SCAN", "program": "dft", "energy_above_hull_meV_per_atom": 5, "magnetic_order": "none"}, "notes_on_the_results": {"notes": ["The undoped crystal's own electrons and holes change the coefficient by 10 μV/K or more up to 10¹⁸ per cm³ at 900 K, and the second set's often at heavier doping and lower temperature too. Those values hang on the gap, and on giving electrons and holes the same relaxation time. r²SCAN usually makes a gap too narrow. HSE06 gives these bands a gap of 1.37 eV.", "The bands have a gap of 0.65 eV, against a gap of 0.71 eV without spin–orbit coupling.", "Within 0.3 eV of their bottom, the conduction bands have minima at Γ (one valley).", "The undoped values hang on the gap, and the coefficient above all on the assumption that electrons and holes have the same relaxation time. At 600 K they hold only for a perfect crystal, since a real one's defects can outnumber so few carriers. At 300 K the gap is too wide for the sums to give them.", "A null Seebeck coefficient at one doping is where the Fermi level would lie over 0.5 eV beyond the gap, which wasn't calculated."]}, "run_times": {"this_property": ["r²SCAN+SOC single point with band energies, 4 runs (8 atoms, 5×5×5 k-mesh): from 12 s (bands at 16 k-points) to 29 s (bands at 75 k-points) on 16 vCPUs (AMD EPYC), summing to 80 s.", "BoltzTraP2, band interpolation and Boltzmann transport (8 atoms, 10 bands, 131 irreducible k-points): 8 s on 4 vCPUs (AMD EPYC).", "BoltzTraP2, band interpolation and search for valleys (8 atoms, 10 bands, 131 irreducible k-points): 7 s on 4 vCPUs (AMD EPYC).", "Together these used 22 vCPU-minutes."]}}